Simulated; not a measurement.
{"material": "amorphous SiO₂/largely crystalline HfO₂ with an oxide layer of 75% Ta and 25% Pm", "family": "dipole layers between amorphous silica and largely crystalline hafnia", "design": {"dopant": "Pm", "codopant": "Ta", "share": 75}, "added_cations_1e14_per_cm2": {"Pm": 1.81, "Ta": 5.44}, "method": "Learned potentials made this structure. NEP89 quenched the two films, and PET-MAD relaxed them, and then, with every mass set to 25 u, melted the middle of the stack at 5000 K, held it at 3200 K for 4.5 ps, cooled it to 1400 K in 9 ps and then to 100 K, and relaxed it. r²SCAN in our DFT code at 500 eV (PAW, Γ point, dipole correction) then relaxed it for up to 12 steps, towards 0.12 eV/Å. Atoms tagged 0 stayed where the potentials put them, and those tagged 2 moved as one body. The undoped stacks' and crystalline oxides' values were calculated beforehand in our DFT code, with the same PAW files. A threshold shift is the vacuum step of a blank, which is the same stack with a layer of HfO₂, less this stack's. The learned potential is poor for open 4f shells, so it melted La in place of Pm, and only the DFT relaxation tells the two apart. There Pm is trivalent, with its 4f electrons held in the core, so their levels are left out of the gap.", "check_against_measurements": "This method missed its check: for six elements, differences between mean shifts were 0.32 V off, where 0.25 was allowed and predicting no change gives 0.44. That supports a large change's direction, and not its size. The other quantities are unchecked. No measured shift was compared for Pm.", "limits": "There is no silicon channel, gate metal or fixed charge, and the layer was put at the interface by hand. The potentials have no explicit long-range electrostatics. PET-MAD's energies favour large dipoles more than r²SCAN's do, so it probably exaggerates differences between layers. The slab's free faces can set its gap. The melt's height is fixed by an assumed volume for each oxide, which the added thickness mostly repeats.", "note": "This is one small glass. Its step scatters from glass to glass by 0.6 to 1.2 V, depending on the layer, so only the mean of many is a prediction. A state's shares are as our DFT code divides it among the atoms, and another division would give other shares.", "caution": "Some of these results are doubtful; see the notes after them.", "zero_of_the_shifts": "The blank only adds HfO₂ to HfO₂, which should shift nothing, yet its vacuum step lies 0.26 ± 0.05 V from that of the stack with no layer, for an unknown cause. So the zero of these shifts is unsure by about that much, and those from the blank were mostly more negative than the measured ones. This layer's mean shift is negative from the blank and positive from the stack with no layer, so the calculation doesn't show which way it moves a threshold.", "threshold_shift_of_all_cells_V": {"mean": -0.23, "standard_error": 0.068, "cells": 128, "mean_from_the_stack_with_no_layer": 0.035}, "r2SCAN": {"vacuum_step_hafnia_less_silica_eV": -1.901, "slab_gap_eV": 3.831, "highest_filled_state_shares": {"O": 0.95, "Si": 0.02, "Hf": 0.01, "Ta": 0.02, "Pm": 0.0}, "lowest_empty_state_shares": {"O": 0.34, "Si": 0.0, "Hf": 0.06, "Ta": 0.56, "Pm": 0.04}, "threshold_shift_V": 1.167, "largest_force_left_eV_per_angstrom": 0.191, "dopants": {"Pm": {"effective_coordination_number": 4.59, "oxygen_bond_angstrom": 2.33, "share_of_its_oxygens_on_Si": 0.22, "share_of_its_oxygens_on_Hf": 0.33}, "Ta": {"effective_coordination_number": 4.71, "oxygen_bond_angstrom": 1.925, "share_of_its_oxygens_on_Si": 0.12, "share_of_its_oxygens_on_Hf": 0.5}}, "Si_O_Si_bridges": 43, "oxygens_on_one_Si": 10, "O_O_bonds": 0}, "structure_from_the_learned_potentials": {"cell_angstrom": [10.5, 10.5, 30.0], "elements": "O O Si O O O O O O O Si O O O Si Si O O Si Si O O Si Si O O Si O Si Si O Si Si Si Si Si O Si Si O Si O Si O O O O O Si O O O O O O Si O O O O O O O Si O O Si O O O O O O Hf Hf Hf O O O Hf O O O O O Hf O O O Hf Hf Hf O O O Hf O O O O O Hf O O O O O O O Hf O O O O Hf O Hf O O Hf Hf O O O Hf O O O O O Hf O Hf Hf Hf Hf O Hf O O O Hf O Hf O Ta Pm O O Ta O Ta O Ta O O Ta O O Pm O O O O Ta O O O O O", "tags": "10100010110100101111011010000011100011111111101011110000100000100001011122112221211122111112122221211212212122121111121221112222222111121112222111111111111111111111111111", "positions_angstrom": [[8.563, 8.379, 10.261], [10.096, 2.97, 6.264], [1.256, 9.885, 11.472], [10.276, 7.886, 8.388], [8.275, 9.634, 7.744], [0.673, 5.413, 7.506], [8.338, 4.877, 10.537], [6.567, 9.819, 5.599], [1.202, 6.359, 9.946], [1.605, 0.732, 12.282], [7.968, 6.648, 6.613], [5.867, 6.704, 13.755], [10.433, 0.871, 7.809], [6.603, 4.826, 8.605], [5.552, 0.124, 12.958], [10.237, 1.318, 6.254], [9.947, 0.652, 17.217], [7.758, 4.718, 16.366], [7.518, 1.706, 11.116], [1.553, 5.131, 10.924], [8.426, 7.992, 5.757], [3.568, 2.095, 11.329], [5.094, 5.801, 12.609], [3.906, 7.888, 8.163], [4.131, 6.864, 11.814], [9.047, 0.356, 5.63], [1.273, 0.52, 8.64], [5.052, 3.951, 6.784], [8.095, 9.594, 6.131], [8.754, 8.41, 8.696], [5.912, 5.128, 11.347], [3.981, 8.391, 11.311], [3.13, 2.713, 9.906], [2.573, 0.771, 6.1], [4.541, 2.48, 7.234], [5.128, 10.182, 6.264], [2.462, 8.835, 11.756], [8.875, 3.784, 19.841], [8.708, 9.442, 11.452], [7.917, 8.936, 12.729], [6.805, 4.454, 10.179], [5.125, 9.368, 11.977], [2.904, 1.586, 12.727], [2.806, 4.291, 10.267], [2.493, 2.694, 13.822], [2.347, 10.496, 7.536], [6.704, 2.805, 10.225], [4.578, 6.407, 8.014], [9.463, 3.735, 10.31], [0.372, 4.051, 10.971], [6.457, 1.304, 12.285], [8.976, 2.456, 11.204], [7.896, 7.128, 8.182], [5.435, 1.147, 6.946], [3.135, 2.264, 6.438], [9.962, 4.317, 7.226], [8.078, 0.242, 10.692], [4.354, 2.448, 8.841], [2.32, 7.533, 7.924], [6.473, 6.124, 6.256], [8.878, 5.3, 6.503], [1.109, 0.936, 5.419], [4.102, 8.451, 9.685], [0.96, 6.769, 8.4], [9.624, 3.639, 8.673], [4.681, 8.892, 7.15], [5.628, 5.337, 7.407], [1.834, 1.934, 9.286], [3.78, 10.468, 5.34], [10.272, 9.473, 11.922], [10.259, 3.465, 16.427], [1.129, 10.008, 9.853], [5.82, 5.622, 22.649], [7.075, 2.12, 24.23], [3.788, 3.566, 15.059], [5.731, 2.242, 20.517], [8.543, 5.624, 22.836], [5.821, 2.121, 22.648], [5.783, 0.371, 24.605], [3.277, 7.404, 19.282], [5.781, 7.377, 24.605], [1.93, 0.34, 20.851], [1.836, 3.694, 20.269], [9.939, 3.774, 21.104], [0.528, 3.873, 24.597], [9.659, 7.372, 23.123], [4.614, 9.056, 19.185], [9.893, 7.322, 20.842], [4.484, 5.223, 16.149], [3.388, 0.256, 19.297], [8.507, 0.27, 18.652], [7.077, 9.119, 24.23], [7.042, 0.736, 20.046], [3.295, 2.123, 22.845], [5.823, 9.117, 22.647], [9.657, 3.872, 23.122], [0.529, 0.372, 24.598], [7.2, 7.378, 20.79], [8.545, 9.121, 22.837], [3.988, 2.182, 19.498], [7.046, 0.481, 17.146], [4.407, 7.375, 23.135], [9.92, 9.06, 18.845], [8.224, 7.37, 24.653], [2.969, 3.872, 24.657], [4.635, 7.302, 20.987], [5.781, 3.875, 24.606], [7.463, 8.993, 18.913], [8.222, 3.872, 24.649], [1.82, 9.121, 24.23], [0.406, 8.215, 14.625], [0.527, 7.372, 24.598], [3.09, 7.546, 17.165], [2.597, 3.284, 16.949], [5.945, 5.738, 20.519], [7.331, 3.804, 20.344], [0.692, 1.946, 20.511], [0.571, 5.616, 22.641], [9.43, 6.882, 17.184], [1.821, 5.62, 24.229], [7.076, 5.622, 24.23], [1.535, 1.48, 18.652], [4.736, 0.353, 21.008], [5.497, 3.647, 18.129], [9.658, 0.373, 23.124], [3.293, 9.125, 22.844], [2.968, 0.373, 24.66], [3.293, 5.624, 22.843], [0.568, 2.12, 22.643], [8.224, 0.371, 24.652], [4.409, 0.373, 23.136], [9.851, 0.311, 20.86], [8.629, 7.34, 19.204], [0.701, 9.138, 20.512], [6.112, 9.182, 20.479], [4.409, 3.875, 23.133], [4.09, 0.703, 13.407], [3.372, 4.002, 18.73], [4.768, 4.049, 20.999], [0.57, 9.118, 22.642], [8.541, 2.122, 22.836], [1.822, 2.122, 24.229], [2.967, 7.372, 24.658], [0.817, 5.543, 20.461], [9.347, 2.374, 19.169], [6.168, 5.185, 17.265], [0.88, 9.134, 16.751], [1.595, 0.733, 15.815], [1.112, 5.577, 15.688], [9.649, 5.294, 16.149], [2.051, 5.703, 18.874], [1.156, 6.602, 14.132], [4.103, 0.485, 17.4], [5.478, 0.459, 16.134], [9.435, 5.968, 14.437], [4.376, 4.616, 13.453], [4.302, 7.334, 15.788], [4.692, 9.128, 15.686], [9.546, 5.174, 19.224], [7.603, 7.891, 14.564], [1.873, 7.362, 20.761], [2.957, 7.094, 14.417], [4.589, 5.803, 18.888], [1.497, 5.763, 12.438], [0.895, 1.98, 16.91], [2.04, 9.148, 18.909], [5.147, 2.222, 15.487], [6.12, 7.066, 16.513], [6.314, 10.315, 14.375], [7.113, 5.948, 18.752]]}, "structure_after_r2SCAN": {"cell_angstrom": [10.5, 10.5, 30.0], "elements": "O O Si O O O O O O O Si O O O Si Si O O Si Si O O Si Si O O Si O Si Si O Si Si Si Si Si O Si Si O Si O Si O O O O O Si O O O O O O Si O O O O O O O Si O O Si O O O O O O Hf Hf Hf O O O Hf O O O O O Hf O O O Hf Hf Hf O O O Hf O O O O O Hf O O O O O O O Hf O O O O Hf O Hf O O Hf Hf O O O Hf O O O O O Hf O Hf Hf Hf Hf O Hf O O O Hf O Hf O Ta Pm O O Ta O Ta O Ta O O Ta O O Pm O O O O Ta O O O O O", "tags": "10100010110100101111011010000011100011111111101011110000100000100001011122112221211122111112122221211212212122121111121221112222222111121112222111111111111111111111111111", "positions_angstrom": [[8.539, 8.383, 10.259], [10.096, 2.97, 6.264], [1.321, 9.779, 11.467], [10.276, 7.886, 8.388], [8.275, 9.634, 7.744], [0.673, 5.413, 7.506], [8.388, 4.841, 10.568], [6.567, 9.819, 5.599], [1.164, 6.366, 9.947], [1.61, 0.61, 12.336], [7.968, 6.648, 6.613], [6.112, 6.391, 13.619], [10.433, 0.871, 7.809], [6.603, 4.826, 8.605], [5.584, 0.264, 12.709], [10.237, 1.318, 6.254], [10.579, 0.322, 16.75], [8.294, 4.329, 15.987], [7.618, 1.667, 11.043], [1.625, 5.092, 10.8], [8.426, 7.992, 5.757], [3.392, 2.201, 11.358], [5.194, 5.661, 12.454], [3.906, 7.888, 8.163], [4.405, 6.872, 11.695], [9.047, 0.356, 5.63], [1.273, 0.52, 8.64], [5.052, 3.951, 6.784], [8.095, 9.594, 6.131], [8.754, 8.41, 8.696], [5.944, 4.865, 11.257], [4.089, 8.388, 11.249], [3.104, 2.717, 9.857], [2.573, 0.771, 6.1], [4.541, 2.48, 7.234], [5.128, 10.182, 6.264], [2.564, 8.76, 11.732], [9.466, 3.471, 19.354], [8.79, 9.238, 11.6], [8.144, 8.526, 12.862], [6.908, 4.332, 10.088], [5.187, 9.456, 11.82], [2.845, 1.556, 12.746], [2.831, 4.32, 10.034], [2.481, 2.551, 13.982], [2.347, 10.496, 7.536], [6.986, 2.692, 9.921], [4.578, 6.407, 8.014], [9.522, 3.708, 10.305], [0.436, 4.033, 10.957], [6.278, 1.527, 11.958], [9.07, 2.413, 11.199], [7.896, 7.128, 8.182], [5.435, 1.147, 6.946], [3.135, 2.264, 6.438], [9.962, 4.317, 7.226], [8.151, 0.142, 11.071], [4.354, 2.448, 8.841], [2.32, 7.533, 7.924], [6.473, 6.124, 6.256], [8.878, 5.3, 6.503], [1.109, 0.936, 5.419], [4.131, 8.493, 9.64], [0.96, 6.769, 8.4], [9.624, 3.639, 8.673], [4.681, 8.892, 7.15], [5.628, 5.337, 7.407], [1.812, 1.941, 9.256], [3.78, 10.468, 5.34], [10.384, 9.263, 11.93], [10.831, 3.051, 16.077], [1.163, 10.008, 9.864], [6.405, 5.312, 22.17], [7.66, 1.81, 23.752], [4.187, 3.332, 14.857], [6.321, 1.978, 19.969], [9.128, 5.314, 22.357], [6.405, 1.81, 22.17], [6.368, 0.061, 24.127], [3.886, 7.096, 18.848], [6.366, 7.066, 24.126], [2.491, 0.024, 20.402], [2.415, 3.391, 19.878], [10.524, 3.532, 20.612], [1.113, 3.562, 24.118], [10.244, 7.062, 22.645], [5.21, 8.748, 18.758], [10.451, 6.946, 20.32], [5.028, 4.892, 15.895], [3.968, -0.068, 18.855], [9.141, 0.004, 18.221], [7.662, 8.808, 23.752], [7.629, 0.432, 19.618], [3.88, 1.813, 22.366], [6.408, 8.807, 22.168], [10.242, 3.562, 22.644], [1.114, 0.061, 24.119], [7.764, 7.121, 20.309], [9.13, 8.811, 22.358], [4.486, 1.858, 19.124], [7.71, 0.362, 16.761], [4.992, 7.065, 22.656], [10.514, 8.745, 18.377], [8.809, 7.06, 24.175], [3.554, 3.562, 24.178], [5.201, 6.965, 20.54], [6.366, 3.564, 24.127], [8.043, 8.74, 18.424], [8.807, 3.562, 24.17], [2.404, 8.811, 23.752], [0.675, 7.87, 14.434], [1.112, 7.062, 24.119], [3.799, 7.282, 16.8], [3.153, 2.965, 16.684], [6.552, 5.443, 20.08], [7.963, 3.523, 19.962], [1.278, 1.629, 20.037], [1.156, 5.306, 22.162], [9.774, 6.623, 16.706], [2.406, 5.31, 23.75], [7.661, 5.312, 23.751], [2.08, 1.139, 18.194], [5.327, 0.051, 20.539], [6.215, 3.226, 17.977], [10.243, 0.063, 22.646], [3.877, 8.814, 22.366], [3.553, 0.062, 24.181], [3.878, 5.314, 22.364], [1.152, 1.81, 22.164], [8.809, 0.06, 24.173], [4.994, 0.063, 22.657], [10.424, -0.008, 20.383], [9.143, 7.081, 18.697], [1.287, 8.818, 20.04], [6.715, 8.949, 20.012], [4.994, 3.564, 22.655], [4.164, 0.779, 13.32], [3.951, 3.71, 18.465], [5.311, 3.759, 20.526], [1.154, 8.807, 22.164], [9.126, 1.811, 22.358], [2.406, 1.811, 23.75], [3.552, 7.062, 24.179], [1.373, 5.261, 19.994], [9.904, 2.025, 18.752], [6.715, 4.741, 16.919], [1.39, 8.865, 16.399], [2.282, 0.209, 15.454], [1.648, 5.391, 15.619], [10.249, 4.868, 15.959], [2.658, 5.396, 18.467], [1.682, 6.392, 14.016], [4.711, 0.253, 17.018], [6.12, 0.331, 15.798], [10.031, 5.418, 14.192], [4.357, 4.532, 13.262], [5.021, 7.132, 15.41], [5.586, 8.866, 15.418], [10.2, 4.749, 18.561], [8.281, 6.994, 14.353], [2.438, 7.069, 20.314], [3.397, 7.09, 14.244], [5.205, 5.47, 18.469], [1.857, 5.636, 12.296], [1.58, 1.601, 16.396], [2.624, 8.833, 18.456], [5.682, 2.15, 15.28], [6.778, 6.651, 16.167], [6.577, 10.514, 13.943], [7.723, 5.577, 18.344]]}, "notes_on_the_results": {"known_limit": "Where our DFT code holds a lanthanide's 4f shell in the core, it uses pslibrary's PAW files with an added f projector. That projector was set by agreement with VASP, so a repeat in VASP isn't wholly independent. "}, "run_times": ["melt and quench of 2 cells with the learned potential PET-MAD, 64 runs (170 atoms): 2,063 to 6,745 s each on 4 vCPUs (AMD EPYC, Intel Xeon).", "r²SCAN relaxation in our DFT code, 128 runs (170 atoms): 132 to 729 s each on 16 vCPUs (AMD EPYC, Intel Xeon).", "HSE06 single point in our DFT code, 4 runs (170 atoms): 686 to 1,830 s each on 16 vCPUs (AMD EPYC, Intel Xeon)."]}